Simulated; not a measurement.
{"formula": "SmOsSi3", "space_group": "I4mm", "property": "Mössbauer parameters", "of": {"nucleus": "189Os"}, "method": {"name": "r²SCAN", "program": "our DFT code", "known_error": "These runs use's own PAW data, which differ from the ground state's."}, "notes": ["The parameters are for atoms at rest. Velocities are for the γ ray of 36.2 keV. The coupling is eQVzz, for the ground level's tabulated quadrupole moment Q of +860 mb (Stone, IAEA, INDC(NDS)-0833, 2021).", "The isomer shift is against a source of ¹⁸⁹Ir, from the density at the nucleus by a straight line that is fitted to the measured shifts of 5 sites. So few sites, none of them in an alloy, make the known error itself unsure, and three of them are complex ions, which we calculated in salts of our own choice. We haven't compared this nucleus's calculated couplings with measured ones. Any hyperfine field from the 4f moments of Sm is left out.", "Spin–orbit coupling is left out, which can move the gradients at and beside Os. In our tests it moved some heavy elements' by next to nothing, and Bi's in Bi₂Se₃ by over half.", "The remaining notes are on the crystal's structure and ground state.", "Sm is calculated as trivalent, with its 4f electrons held in the core, so their moment and levels are left out. Its PAW file is pslibrary's, regenerated with an added f projector that was set by agreement with VASP.", "The ground state's values with spin–orbit coupling are our DFT code's without it, plus the changes that VASP finds in r²SCAN, since our DFT code can't add it with our PAW files that hold 4f electrons in the core."], "values": {"sites": {"Os": {"isomer_shift_mm_per_s": -0.57, "quadrupole_coupling_mm_per_s": -4.81, "Vzz_1e21_V_per_m2": -6.76, "asymmetry": 0, "Vzz_axis": "along c (towards a neighbouring Si)"}}}, "structure": {"cell": {"a": 4.209, "c": 9.918}, "sites": [["Sm", "2a", 0, 0, 0], ["Os", "2a", 0, 0, 0.3433], ["Si", "2a", 0, 0, 0.5779], ["Si", "4b", 0, 0.5, 0.2362]], "relaxed_in": "r²SCAN", "starting_structure": "a calculated one from the Materials Project"}, "ground_state": {"method": "r²SCAN", "program": "our DFT code", "energy_above_hull_meV_per_atom": 21, "magnetic_order_without_4f_moments": "none"}, "notes_on_the_results": {"notes": ["By Löwdin's projections in our DFT code, Os's d orbitals hold 7.34 electrons, and dxy + dx²−y² − (dxz + dyz)/2 − dz² is −0.02, with z along the axis of Vzz. These counts move charge from anions to cations, so they compare only between sites with like neighbours, and to about 0.03 electron. A positive imbalance makes Vzz more positive, but uneven p orbitals, which aren't counted, often outweigh it."]}, "run_times": {"this_property": ["Our DFT code, r²SCAN single point with electric field gradients (5 atoms, 4,500 k-points): 54 s on 4 vCPUs (Intel Xeon).", "Our DFT code, r²SCAN single point with electric field gradients on a coarser k-mesh as a check (5 atoms, 2,025 k-points): 15 s on 4 vCPUs (Intel Xeon).", "Our DFT code, r²SCAN single point (5 atoms, 972 k-points): 13 s on 4 vCPUs (AMD EPYC).", "Together these used 5.5 vCPU-minutes."]}}